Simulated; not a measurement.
{"formula": "TiFeSn", "space_group": "Pnma", "property": "magnetic ordering temperature, exchange couplings and magnons", "method": {"name": "r²SCAN linear response, with a classical Monte Carlo", "program": "The DFT code and UppASD 6.0.2"}, "notes": ["These values belong to the calculated collinear order, which may well not be the real one, and another order would have others.", "The spins are turned slightly, with all the electrons free to relax, and the energy is mapped on E = −Σ J e·e over pairs of unit vectors, so a positive J favours parallel spins.", "The Curie–Weiss temperature is much rougher than an ordering temperature, and can have the wrong sign where couplings compete.", "A coupling's neighbours are the number of such pairs that an atom of its first site has, on average.", "The values leave out spin–orbit coupling.", "The remaining notes are on the crystal's structure and ground state.", "r²SCAN puts the magnetic metals Cr, Fe and Co too low in energy beside many of their compounds, so one that has been made can seem unstable, most of all where that element is among its competing phases.", "r²SCAN can give a metal moments that are too large, or that the real one lacks, and can choose the wrong order."], "caution": "Some of these results are doubtful; see the notes after them.", "structure": {"cell": {"a": 5.892, "b": 4.427, "c": 7.706}, "sites": [["Ti", "4c", 0.0018, 0.25, 0.2666], ["Fe", "4c", 0.1778, 0.25, 0.5772], ["Sn", "4c", 0.2149, 0.25, 0.9162]], "relaxed_in": "r²SCAN", "starting_structure": "a guess, made by putting other elements into a known structure and scaling its cell"}, "values": {"neel_temperature_K": 223, "mean_field_temperature_K": 408, "curie_weiss_temperature_K": 70, "model_keeps_the_order": true, "magnon_bandwidth_meV": 275, "fastest_magnon_speed_km_per_s": 37, "mean_spins_with_what_they_induce_μB": {"Fe": 2.06}, "chief_couplings": [{"pair": "Fe–Fe", "distance_Å": 3.27, "neighbours": 2, "spins": "parallel", "J_meV": 45.3}, {"pair": "Fe–Fe", "distance_Å": 3.97, "neighbours": 2, "spins": "opposed", "J_meV": 8.7}, {"pair": "Fe–Fe", "distance_Å": 4.43, "neighbours": 2, "spins": "parallel", "J_meV": -19.9}, {"pair": "Fe–Fe", "distance_Å": 4.52, "neighbours": 4, "spins": "opposed", "J_meV": -12.4}, {"pair": "Fe–Fe", "distance_Å": 4.55, "neighbours": 2, "spins": "parallel", "J_meV": -9.5}, {"pair": "Fe–Fe", "distance_Å": 5.89, "neighbours": 2, "spins": "parallel", "J_meV": 5.4}, {"pair": "Fe–Fe", "distance_Å": 6.72, "neighbours": 4, "spins": "opposed", "J_meV": -4.7}]}, "ground_state": {"method": "r²SCAN", "program": "dft", "energy_above_hull_meV_per_atom": 66, "magnetic_order": "antiferromagnetic"}, "notes_on_the_results": {"notes": ["In this calculation it is a metal. The moment on Ti (0.51 μB) counts as induced, and not as a spin. Induced moments are by Hirshfeld's partitioning.", "All of one atom's couplings add up to: Fe +105 meV. In such a sum each counts as positive where it favours this order. The model fades them out between 12 and 24 Å, and each sum is of the faded ones, though the chief couplings are given whole. In the model, parallel spins lie 44 meV per spin above this order, with the structure held.", "In the model this order is stable against every small turn, so no spiral, canting or other order lies lower.", "Couplings that oppose this order cancel 54% of those that favour it. The Monte Carlo's figure is sensitive to errors in that share.", "The magnons are from linear spin-wave theory without anisotropy. The long waves' speed in the slowest direction couldn't be settled. The higher magnons would be broadened by the electrons' spin flips.", "The response is on a k-mesh of 500 points, with a smearing of 0.1 eV.", "A metal's distant couplings converge slowly. In our test on 142 metals of up to 16 atoms, by the force theorem, a k-mesh 1.5 times as fine, with the couplings faded out by 36 Å, changed the mean-field temperature by a median 1%. It changed those stiffnesses and magnon speeds that we would give as values by a median 3%, and one in ten by over 14%, and it reversed the order's stability against small turns in 9 of the metals.", "The remaining notes are on the crystal's structure and ground state.", "The crystal's relaxation moved far from the starting structure."]}, "run_times": {"this_property": ["r²SCAN single point (12 atoms, 72 k-points, spin-polarised, light settings): 18 s on 4 vCPUs (Intel Xeon).", "r²SCAN single point with exchange couplings (12 atoms, 500 k-points, spin-polarised): 7.5 min on 16 vCPUs (Intel Xeon).", "UppASD, classical Heisenberg Monte Carlo temperature scan with the model's ground state and spin waves (4 spins and 2,336 couplings per cell, supercells of some thousands of spins): 4.7 min on 4 vCPUs (AMD EPYC).", "Together these used 2.3 vCPU-hours."]}}